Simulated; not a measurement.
{"formula": "SnTe", "space_group": "Fm-3m", "property": "the elastic constants, and the bulk, shear and Young's moduli", "method": {"name": "small strains, starting from the crystal as relaxed in r²SCAN+D4", "program": "our DFT code", "run_in": "r²SCAN+D4", "as_run": ["Our DFT code strained the relaxed crystal, in r²SCAN+D4."], "in_general": "The cell is strained slightly along each independent direction, its atoms are relaxed, and the elastic constants are read from the stresses, in the ground state's own method and magnetic order. The moduli are Hill's means for a dense polycrystal at 0 K. They say how a perfect crystal gives at first, and nothing of when it yields or breaks. Our DFT code, VASP or ABINIT gives the forces and stresses, and our own scripts fit the constants to them. Outside our DFT code they also relax the atoms, and they correct VASP's stress for its cutoff."}, "notes": ["Our DFT code strained the relaxed crystal, in r²SCAN+D4."], "caution": "Some of these results are doubtful; see the notes after them.", "structure": {"cell": {"a": 6.339}, "sites": [["Sn", "4a", 0, 0, 0], ["Te", "4b", 0.5, 0.5, 0.5]], "relaxed_in": "r²SCAN+D4", "starting_structure": "a measured one from the Crystallography Open Database"}, "values": {"bulk_modulus_in_GPa": 46, "shear_modulus_in_GPa": 32, "Young's_modulus_in_GPa": 77}, "notes_on_the_results": {"notes": ["Elastic constants in GPa (atoms relaxed under strains of about 1%): C₁₁ = 133, C₁₂ = 1.8, C₄₄ = 18.3.", "A polycrystal, by Hill's mean: bulk modulus 45.6 GPa, shear modulus 31.5 GPa, Young's modulus 76.9 GPa, Poisson's ratio 0.22. The crystal is so anisotropic that the mean is only a rough guide, since Reuss's and Voigt's bounds put the shear modulus between 25.8 and 37.3 GPa.", "A scan of these strained cells with the program dftd4 found no sharp step in D4."]}, "run_times": {"this_calculation": ["Our DFT code, r²SCAN+D4 relaxation in a fixed cell for the elastic constants, 3 runs (2 atoms, 9×9×9 k-mesh, 1 step): 3 to 6 s each on 4 vCPUs (Intel Xeon), summing to 15 s.", "dftd4, D4 dispersion coefficients under strain (2 atoms): 1 s on 4 vCPUs (Intel Xeon).", "Together these used 64 vCPU-seconds."]}}